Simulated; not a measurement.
{"reaction": "Rh(MeCp)(C4H6) → Rh(C4H6) + MeCp", "what": "Loss of MeCp from (butadiene)(methylcyclopentadienyl)rhodium as a radical, in the gas", "ligands": {"MeCp": "methylcyclopentadienyl", "C4H6": "butadiene"}, "about": "Each species is calculated as one uncharged molecule in vacuum, in its lowest form found, whatever its form in a real solid, liquid or vapour. Molecules are chosen to fill series, and some have never been made.", "series": ["Loss of MeCp from M(MeCp)(C4H6) as a radical, in the gas", "Loss of X from Rh(C4H6)X as a radical, in the gas", "Loss of MeCp from Rh(MeCp)Z (Z neutral) as a radical, in the gas"], "method": {"program": "The DFT code, in Gaussian basis sets, with all electrons and scalar relativity (X2C).", "structures": "Shapes, conformers and spins were searched with the learned potential OrbMol-v2. The lowest few of each spin were then relaxed in PBE0-D3(BJ), which also gave the harmonic vibrations. That used x2c-TZVPPall on C and H, and the energies' basis on other atoms.", "energies": "Single points on those structures, each with a search for lower electronic states, in x2c-TZVPPall (quadruple zeta from K on) with added diffuse functions, and with no counterpoise correction. Open shells are unrestricted, and so is a singlet where that lowers it. Each species has the spin that is lowest in ωB97M-V, which is the main method. ωB97M(2) is a double hybrid. Its second-order term can fail badly for a partly filled d shell, above all in the first row.", "CCSD(T)": "On restricted Hartree–Fock orbitals, in x2c-TZVPPall, plus MP2's change on going to x2c-QZVPPall with added diffuse functions. Hf to Hg instead have cc-pwCVTZ-PP and cc-pwCVQZ-PP, with core potentials. The valence is correlated, with any shells just under it, and the rest is frozen. It isn't extrapolated to a complete basis.", "thermal_terms": "An ideal gas at 1 bar, of rigid rotors with PBE0-D3(BJ)'s unscaled harmonic vibrations. The entropy of modes under about 100 cm⁻¹ is damped by Grimme's formula. Only one conformer counts, so entropies and free energies of floppy molecules are rough. All the methods share these terms, and the spin–orbit shift.", "charges_and_bond_orders": "Intrinsic charges and spin populations come from the DFT code's own form of intrinsic atomic orbitals, and bond orders are Wiberg–Mayer indices in similar orbitals.", "spin_orbit_coupling": "Its shift is that of self-consistent two-component PBE0, in a triple-zeta basis with spin–orbit core potentials on heavy atoms. A light degenerate radical has its first-order lowering instead, and a free F, Cl or Br atom has its hydride's shift plus that lowering (an atom's from the DFT code's built-in PBE atom)."}, "check_against_measurements": "This reaction counts as unchecked, as the check had too few cases like it. On 30 measured transition metals' bond enthalpies (nearly all to F, Cl or methyl, and none of them to Zr or Hf), ωB97M-V is off by a mean of 18 kJ/mol (4.8%), and passes the marks that were set beforehand.", "check_of_the_search": "Of 139 random reactions that were searched again, with 2.5 times the effort and other random starts, 0 of 263 species and 2 of 32 saddles came out over 4 kJ/mol lower. The largest fall in a barrier was 41 kJ/mol (13%). The reaction enthalpies moved by a mean of 0.1 kJ/mol (0.04%). That leaves out 1 whose repeat hadn't ended.", "doubts": ["Some of these results are doubtful; see the notes after them."], "products_less_reactants": {"enthalpy_at_298_K_kJ_per_mol": {"ωB97M-V": 415.1, "PBE0-D3(BJ)": 419.0, "r²SCAN-D4": 424.7, "ωB97M(2)": 472.8, "CCSD(T)": 458.0}, "agreement": "The 5 values agree on its sign. They span 58 kJ/mol, or 14% of ωB97M-V's.", "its_parts_kJ_per_mol": {"ωB97M-V electronic energy": 430.5, "spin–orbit shift": -0.5, "PBE0-D3(BJ) zero-point energy": -19.1, "heating to 298 K": 4.2}, "PBE0-D3(BJ)_entropy_at_298_K_J_per_mol_K": 220, "ωB97M-V_Gibbs_energy_at_1_bar_kJ_per_mol": {"298 K": 350, "500 K": 304, "700 K": 260}, "D3(BJ)_dispersion's_part_of_PBE0's_value_kJ_per_mol": 20.5}, "the_broken_bond_in_PBE0-D3(BJ)": {"ligand": "MeCp", "binds": "by 5 of its 5 possible donor atoms", "distances_Å": {"Rh–C": [2.186, 2.191, 2.201, 2.254, 2.255]}, "sum_of_those_bonds'_orders": 1.18, "ligand's_intrinsic_charge_e": -0.35, "ligand's_Bader_charge_e": -0.22, "electronic_energy_to_part_the_unrelaxed_fragments_kJ_per_mol": 476, "their_relaxation_afterwards_kJ_per_mol": {"the rest": -22, "the ligand": -17}}, "ceilings_on_the_rate": {"method": "A rough ceiling, as no path was searched: the equilibrium constant, times the rate at which the two products would rejoin if every collision of hard spheres 5 Å across did so, and at most kT/h. A barrier to rejoining, a change of spin or the need to line up makes the real rate lower, perhaps by powers of ten. It's the forward rate alone, in the high-pressure limit, so a small molecule at a reactor's pressure can be far slower, and a surface far faster. The rates aren't checked against measurements, and an error of 10 kJ/mol changes one 8-fold at 300 °C. The methods share their entropies, whose error can be tenfold too, and isn't in the spread.", "200 °C": {"log10_of_the_rate_per_s": {"ωB97M-V": -24.5, "PBE0-D3(BJ)": -25.0, "r²SCAN-D4": -25.6, "ωB97M(2)": -30.9, "CCSD(T)": -29.3}, "spread_across_methods_in_powers_of_ten": 6.4, "in_ωB97M-V": {"set_by": "the products' parting", "ΔH_kJ_per_mol": 415, "log10_of_the_prefactor_of_exp(−ΔH/RT)_per_s": 21.2}}, "300 °C": {"log10_of_the_rate_per_s": {"ωB97M-V": -16.6, "PBE0-D3(BJ)": -16.9, "r²SCAN-D4": -17.4, "ωB97M(2)": -21.8, "CCSD(T)": -20.5}, "spread_across_methods_in_powers_of_ten": 5.3, "in_ωB97M-V": {"set_by": "the products' parting", "ΔH_kJ_per_mol": 414, "log10_of_the_prefactor_of_exp(−ΔH/RT)_per_s": 21.2}}, "400 °C": {"log10_of_the_rate_per_s": {"ωB97M-V": -11.0, "PBE0-D3(BJ)": -11.3, "r²SCAN-D4": -11.7, "ωB97M(2)": -15.4, "CCSD(T)": -14.3}, "spread_across_methods_in_powers_of_ten": 4.5, "in_ωB97M-V": {"set_by": "the products' parting", "ΔH_kJ_per_mol": 413, "log10_of_the_prefactor_of_exp(−ΔH/RT)_per_s": 21.1}}}, "species": [{"species": "Rh(MeCp)(C4H6)", "name": "(butadiene)(methylcyclopentadienyl)rhodium", "formula": "C10H13Rh", "spin": "singlet", "spins_tried": ["singlet", "triplet"], "starts_relaxed": {"by the learned potential": 54, "by DFT, until clearly higher": 4}, "in_PBE0-D3(BJ)": {"bonds_to_the_centre": [{"ligand": "MeCp", "count": 1, "binds": "by 5 of its 5 possible donor atoms", "distances_Å": {"Rh–C": [2.186, 2.191, 2.201, 2.254, 2.255]}, "sum_of_those_bonds'_orders": 1.18, "ligand's_intrinsic_charge_e": -0.35}, {"ligand": "C4H6", "count": 1, "binds": "by 4 of its 4 possible donor atoms", "distances_Å": {"Rh–C": [2.092, 2.093, 2.121, 2.124]}, "sum_of_those_bonds'_orders": 1.86, "ligand's_intrinsic_charge_e": -0.36}], "angles_degrees": {"C4H6–Rh–MeCp": [175]}, "centre's_charge_e": {"intrinsic": 0.71, "Bader": 0.49}, "dipole_moment_D": 0.97, "highest_filled_level_eV": -5.57, "orbital_gap_eV": 5.34, "zero_point_energy_kJ_per_mol": 527.0, "entropy_at_298_K_J_per_mol_K": 424, "strongest_harmonic_infrared_bands_[cm⁻¹,km/mol]": [[820, 44], [1051, 19], [3047, 32], [3132, 40], [3213, 26]], "atoms_Å": "Rh 0.000 0.000 0.000; C -0.549 -0.899 1.993; C 0.228 -1.816 1.222; C -0.186 -3.189 0.819; C 1.509 -1.227 1.009; C 1.489 0.068 1.599; C 0.227 0.258 2.229; H -1.561 -1.070 2.328; H 0.330 -3.504 -0.088; H -1.259 -3.241 0.635; H 0.052 -3.908 1.608; H 2.339 -1.687 0.497; H 2.304 0.775 1.596; H -0.083 1.136 2.773; C -0.881 -0.701 -1.797; C -1.564 0.450 -1.316; C -0.769 1.610 -1.095; C 0.619 1.489 -1.383; H -0.177 -0.623 -2.618; H -1.414 -1.646 -1.761; H -2.594 0.424 -0.981; H -1.190 2.471 -0.592; H 0.954 1.025 -2.304; H 1.271 2.276 -1.023"}}, {"species": "Rh(C4H6)", "name": "(butadiene)rhodium", "formula": "C4H6Rh", "spin": "doublet", "⟨S²⟩_in_ωB97M-V": 0.756, "spins_tried": ["doublet", "quartet"], "starts_relaxed": {"by the learned potential": 46, "by DFT, until clearly higher": 5}, "in_PBE0-D3(BJ)": {"bonds_to_the_centre": [{"ligand": "C4H6", "count": 1, "binds": "by 4 of its 4 possible donor atoms", "distances_Å": {"Rh–C": [2.08, 2.08, 2.199, 2.199]}, "sum_of_those_bonds'_orders": 1.93, "ligand's_intrinsic_charge_e": -0.33}], "centre's_charge_e": {"intrinsic": 0.33, "Bader": 0.23}, "centre's_intrinsic_spin_population": 0.78, "dipole_moment_D": 1.1, "highest_filled_level_eV": -4.68, "orbital_gap_eV": 3.0, "zero_point_energy_kJ_per_mol": 226.8, "entropy_at_298_K_J_per_mol_K": 323, "strongest_harmonic_infrared_bands_[cm⁻¹,km/mol]": [[426, 20], [567, 31], [719, 26], [880, 73], [1536, 29]], "atoms_Å": "Rh 0.000 0.000 0.000; C -0.571 1.649 -1.338; C 0.072 2.072 -0.169; C 1.361 1.555 0.235; C 2.053 0.598 -0.516; H -1.595 1.966 -1.498; H -0.020 1.400 -2.238; H -0.464 2.681 0.552; H 1.706 1.812 1.231; H 2.937 0.151 -0.078; H 2.018 0.584 -1.599"}}, {"species": "MeCp", "name": "methylcyclopentadienyl radical", "formula": "C6H7", "smiles": "CC1=CC=C[CH]1", "spin": "doublet", "⟨S²⟩_in_ωB97M-V": 0.765}], "notes_on_the_results": {"doubts": ["ωB97M-V's reaction energy is 43 kJ/mol below CCSD(T)'s 473 (both electronic), so the main value is unsure.", "The reaction energy by ωB97M(2) lies 48 kJ/mol outside the range of ωB97M-V, PBE0-D3(BJ) and r²SCAN-D4. Either side may be wrong, as where one determinant describes a species badly."]}, "run_times": ["search over shapes, conformers and spins, with the learned potential OrbMol-v2, 3 runs (11 to 24 atoms): 31 to 253 s each on 4 vCPUs (AMD EPYC).", "PBE0-D3(BJ) relaxations and vibrations, in the DFT code (24 atoms): 427 s on 16 vCPUs (AMD EPYC).", "single points in four functionals, with PBE0's charges and bond orders, in the DFT code (24 atoms): 148 s on 16 vCPUs (AMD EPYC).", "PBE0-D3(BJ) relaxations and vibrations, in the DFT code, 2 runs (11 to 13 atoms): 57 to 443 s each on 4 vCPUs (AMD EPYC).", "single points in four functionals, with PBE0's charges and bond orders, in the DFT code, 2 runs (11 to 13 atoms): 67 to 233 s each on 4 vCPUs (AMD EPYC).", "PBE0 single points without and with spin–orbit coupling, in the DFT code (24 atoms): 19 s on 8 vCPUs (AMD EPYC).", "CCSD(T) in a triple-zeta basis, and MP2 in a quadruple-zeta one, in the DFT code (24 atoms): 49 s on one H100.", "PBE0 single points without and with spin–orbit coupling, in the DFT code, 2 runs (11 to 13 atoms): 19 to 63 s each on 4 vCPUs (AMD EPYC).", "CCSD(T) in a triple-zeta basis, and MP2 in a quadruple-zeta one, in the DFT code, 2 runs (11 to 13 atoms): 118 to 373 s each on 16 vCPUs (AMD EPYC).", "PBE0-D3(BJ) single points of the two unrelaxed fragments, in the DFT code (11 atoms): 16 s on 8 vCPUs (AMD EPYC)."]}